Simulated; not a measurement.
{"formula": "NiIr5Ga4", "space_group": "P4/mmm", "property": "plasma frequency and Fermi velocity", "method": {"name": "r²SCAN", "program": "The DFT code and BoltzTraP2 26.3.1", "known_error": "In our tests on 28 metals, its plasma frequencies missed the measured ones by 13% in the median and were mostly too high, most of all in the magnets Fe and FeSn, at 1.7 and 2.6 times the measured."}, "notes": ["BoltzTraP2 interpolated the bands from 2480 irreducible k-points. The sums over the Fermi surface are at 300 K, without spin–orbit coupling. The plasma frequency is Drude's, unscreened. All electrons are taken to have one mean free path λ, which isn't calculated. Correlations that make electrons heavier are left out.", "These are the figures of the magnetic order that is given, and can change much with that order.", "The remaining notes are on the crystal's structure and ground state.", "r²SCAN can give a metal moments that are too large, or that the real one lacks, and can choose the wrong order."], "caution": "The crystal's structure or ground state is in some doubt; see the notes after the results.", "values": {"plasma_frequency_eV": 4.03, "rms_fermi_velocity_1e5_m_per_s": 4.96, "resistivity_times_mean_free_path_1e-16_ohm_m2": 18.9, "lowest_plasma_frequency_eV": 3.07, "highest_plasma_frequency_eV": 4.43, "resistivity_times_mean_free_path_along_best_axis_1e-16_ohm_m2": 15.0, "resistivity_times_mean_free_path_along_worst_axis_1e-16_ohm_m2": 39.3, "spin_polarisation_of_current_percent": 25}, "structure": {"cell": {"a": 3.018, "c": 14.917}, "sites": [["Ni", "1a", 0, 0, 0], ["Ir", "1d", 0.5, 0.5, 0.5], ["Ir", "2h", 0.5, 0.5, 0.0968], ["Ir", "2h", 0.5, 0.5, 0.2986], ["Ga", "2g", 0, 0, 0.1925], ["Ga", "2g", 0, 0, 0.3978]], "relaxed_in": "r²SCAN", "starting_structure": "a calculated one from the Alexandria database"}, "ground_state": {"method": "r²SCAN", "program": "dft", "energy_above_hull_meV_per_atom": 30, "magnetic_order": "ferromagnetic", "kind_of_order_is_decided_in_this_method": false}, "notes_on_the_results": {"notes": ["The plasma frequency is 4.43 eV in the ab plane and 3.07 along c, with a root mean square of 4.03.", "The resistivity times λ is 15.0 × 10⁻¹⁶ Ω m² in the ab plane and 39.3 along c, with a harmonic mean of 18.9.", "The mean plasma frequency is 3.18 eV for the majority spin and 2.47 eV for the minority spin, which add in squares. In these sums the two spins have 0.10 and 0.25 states per eV and atom, with root-mean-square velocities of 7.33 and 3.60 × 10⁵ m/s. With one relaxation time, the current's spin polarisation is 25%, in favour of the majority spin.", "The remaining notes are on the crystal's structure and ground state.", "The magnetic order is undecided, since the lowest states are too close to rank with confidence."]}, "run_times": {"this_property": ["r²SCAN single point with band energies, 14 runs (10 atoms, 676 k-points, spin-polarised): from 19 s (bands at 70 k-points) to 40 s (bands at 320 k-points) on 16 vCPUs (AMD EPYC), summing to 6.5 min.", "BoltzTraP2, band interpolation and Boltzmann transport, 5 runs (10 atoms): from 21 s (24 bands, 387 irreducible k-points) to 69 s (24 bands, 2,480 irreducible k-points) on 4 vCPUs (AMD EPYC), summing to 2.8 min.", "Together these used 1.9 vCPU-hours."]}}